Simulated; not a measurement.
{"defect": "a dangling bond on Si, backed by three Si (a centre of the Pb family)", "passivant": "H", "place": "0.6 Å into the Si from interface 4, the lower (110) face of Si under SiO₂", "stack": "HfO₂/SiO₂ on Si(110)", "series": ["one dangling bond's passivants (at H120, a dangling bond on Si, backed by three Si (a centre of the Pb family)) in a stack of HfO₂/SiO₂ on Si(110), by the passivant", "H on the dangling bonds in a stack of HfO₂/SiO₂ on Si(110)"], "model": "The clean cell has 290 atoms and is 10.9 × 11.5 Å in the plane. It repeats 15 Å of Si, 5 Å of amorphous SiO₂, 10 Å of amorphous HfO₂ and 5 Å of amorphous SiO₂, with no vacuum. The cell is a periodic stack of 15 Å of Si(110), at its own r²SCAN lattice in the plane, and 10 Å of amorphous HfO₂, of about 8.9 g/cm³, with 5 Å of amorphous SiO₂ between them on each side. The channel's two faces have 20 Si–O and 4 Si–H bonds. The film has just enough oxygen to close every shell. The learned potentials NEP89 and PET-MAD melted the film and cooled it over about 160 ps, with restraints that kept the faces' chosen bonds, the layers and a small dipole, and kept it from crystallising. It was chosen from several such quenches for a clean gap and a weak field in the channel, in r²SCAN. r²SCAN made and undid 24 defects in it, to let it settle, and relaxed its atoms and its period. A real interface has many local structures, and this is only one model.", "method": "Plane-wave PAW DFT in our DFT code, with waves that fade out about a cutoff of 510 eV and end at 561, the one k-point (¼, ¼, ¼) and 0.01 eV of Gaussian smearing. The meta-GGA r²SCAN and the screened hybrid HSE06 each relaxed all the atoms, at a fixed lattice. The learned potential PET-MAD, which knows no charge, relaxed 10 starts of the bare defect and 12 with the passivant, and proposed their forms. Rough neutral single points, and then the relaxed states' orbitals, suggested which charges could be stable with the Fermi level between about -1.6 and 2.7 eV on HSE06's scale below. No charge past ±4 was tried, nor past ±2 in a cell that differs from the clean one only by an O atom or an added H. r²SCAN relaxed the likeliest forms, and any that were built by rule, with the charge +1, 0 or −1 when bare and 0 with the passivant. In each charge that the passivated one held, it also relaxed any new form among the lowest two that another learned potential found from those forms and 32 or more distortions. HSE06 relaxed the lowest of them, and further starts. Each charge's lowest state was then solved again with a free spin and a search for lower electronic states. A charge counts only if it stays at the defect, and its periodic images are removed by this study's own solution of Komsa and Pasquarello's model for layered dielectrics. The single points are only of the charges that HSE06 holds. So small a cell can't show a shallow level. A layer's band edges are calculated apart, in the same functional on a k-mesh, and lined up by the potential at its inner atoms. They are the bulk material's, and lack a thin layer's confinement, though a monolayer's are those of the lone sheet. A crystal's have r²SCAN's shift from spin–orbit coupling, which nothing else has, and a glass's lie in the tails of its bands. No energy has vibrations or temperature.", "known_errors": "Against 10 measured activation energies of H₂'s reaction with dangling bonds and of the H's loss, with zero-point terms, HSE06 was 0.35 eV off on average (16% of their size). That missed our marks, but beat predicting no change between like cases. The others' mean misses were: HISS 0.36 eV (17%), r²SCAN 0.39 eV (18%). At the Si and Ge of a channel, its barriers counted from H₂ in the gas were on average 0.33 eV too low (21%), and its energies to free an H atom 0.48 eV too high (18%). Some of the measured barriers count from H₂ dissolved in the oxide, which could move that first error by 0.1 eV (6%) either way. Those are all in Si, SiGe, SiC or SiO₂, and no other material's, passivant's or step's energy was checked. r²SCAN's anharmonic X–H stretches were on average 2.6% from 12 measured ones, some of them on free surfaces. That failed our check, as it did no better between like cases than predicting no change. Against 10 measured levels of dangling bonds at Si and SiC under SiO₂, HSE06 was 0.58 eV off on average (28% of the gap). That failed our check, as it did no better between like cases than predicting no change. On Si its +1/0 levels were on average 0.31 eV too low (28%), and its 0/−1 levels 0.13 eV too high (12%). On SiC those of a C adatom over a second-layer C, which may not be the measured centre, were 2.01 eV too high (62%). Against 46 measured levels of main-group defects in bulk crystals, placed in the middle of such stacks' channels, HSE06 gave a value for 43, and was 0.13 eV off on average (7% of the gap). That missed our marks, but beat predicting no change between like cases. Against 24 measured levels of transition metals placed likewise, HSE06 was 0.18 eV off on average (13% of the gap). That passed our check. Against 9 measured levels in insulators, which are less surely assigned, HSE06 gave a value for 7, and was 0.54 eV off on average (8% of the insulator's calculated gap), mostly too low. That missed our marks, but beat predicting no change between like cases. Against 36 measured valence offsets at insulators, HSE06 was 0.73 eV off on average (36% of their size), mostly too low. That missed our marks, but beat predicting no change between like cases. HSE06's isotropic hyperfine couplings were a median of 22% from 9 measured ones. That missed our marks, but beat predicting no change between like cases. This stack's HSE06 barrier for holes from Si into amorphous SiO₂, as a mean over its interfaces, is 0.91 eV (20%) under the median of 4 laboratories' measurements. This stack's HSE06 barrier for holes from amorphous HfO₂ into amorphous SiO₂, as a mean over its interfaces, is 0.26 eV (25%) under the median of 2 laboratories' measurements. This stack's HSE06 barrier for electrons from the valence edge of Si into amorphous SiO₂, as a mean over its interfaces, is 0.33 eV (8%) under the median of 2 laboratories' measurements. A 4×4 k-mesh moved r²SCAN's formation energies of seven defects by up to 0.03 eV (about 1%) in a stack on Si that is 12 Å wide, and a Si vacancy's by 0.18 eV (about 5%) in one of 11 Å. The search for forms had one round unless the method says two, and it can miss a lower one, above all in a glass. After one round, a harder search put some charge over 0.1 eV lower in r²SCAN in 18 of 70 random defects, by 0.55 eV on average (19% of those formation energies) and up to 1.3. After two, a third round did so in 8 of 50 others, by 0.47 eV on average (23% of those formation energies) and up to 1.0. A state with fewer than two unpaired electrons had our DFT code's light search for lower electronic states, and its standard one lowered none of 180 such states. In 139 defects, VASP's r²SCAN levels on the same structures differed by 0.02 eV on average (0.8% of the first layer's HSE06 gap). In 73 cases drawn at random, a wider search from another seed found a passivated form over 0.1 eV lower in r²SCAN for 21, by up to 3.44 eV (74% of its binding energy). In 69 cases, VASP's r²SCAN binding energy on the same structures differed by 0.03 eV on average (0.5%).", "notes": ["The passivated site is the clean stack's own, which was built round this H.", "In each charge the search preferred forms in which the passivant stays as a cap on that atom. One with other bonds can be lower.", "The lone interstitial: In HSE06's charge +1 it brings the new bonds Si50–H291 and Si51–H291. In HSE06's charge −1 it brings the new bond Si68–H291.", "With the passivant: No other charge was run, as no form had an orbital at the defect that could take one in that range. This cell can't show a shallow level.", "With the passivant: The defect may have further levels in its own layer's wider gap, since a charge whose orbital lies in the bands of Si can't be kept on it here."], "conventions": "Edges, levels and orbitals count from each functional's own valence edge of Si, where that layer comes nearest to the bare defect, though a lone interstitial inside that layer counts from the edge at its own place. A built-in field makes that edge vary with depth, which moves any energy that changes the charge. A binding energy is what it takes to remove the passivant, and a reaction energy is negative where passivation gives energy off. An energy at an edge or at mid-gap has the Fermi level there in Si, and each defect in its lowest held charge. Atoms keep their numbers in the clean stack, added ones follow those, and z runs across the layers. Each near atom is at its periodic image nearest the defect, so a bond may cross the cell's edge. An IAO charge is an atom's charge in our DFT code's intrinsic atomic orbitals.", "band_edges_eV": {"HSE06": {"Si": {"valence": 0.0, "conduction": 1.13}, "amorphous HfO₂": {"valence": -2.58, "conduction": 2.97}, "amorphous SiO₂": {"valence": -3.59, "conduction": 3.88}}, "HISS": {"Si": {"valence": 0.0, "conduction": 1.41}, "amorphous HfO₂": {"valence": -2.96, "conduction": 3.4}, "amorphous SiO₂": {"valence": -4.07, "conduction": 4.47}}, "TASK": {"Si": {"valence": 0.0, "conduction": 1.0}, "amorphous HfO₂": {"valence": -2.33, "conduction": 2.98}, "amorphous SiO₂": {"valence": -3.37, "conduction": 5.13}}, "r²SCAN": {"Si": {"valence": 0.0, "conduction": 0.76}, "amorphous HfO₂": {"valence": -2.09, "conduction": 2.35}, "amorphous SiO₂": {"valence": -3.01, "conduction": 3.35}}, "G₀W₀ from HSE06, in the bulk crystal, on HSE06's scale, with no like correction to the defect's levels": {"known_error": "G₀W₀'s edges aren't shown to be better than the hybrids'. It has no vertex terms or vibrations, its gap of Si is 1.41 eV, or 26% over the 1.12 measured at room temperature, and a start from r²SCAN made seven crystals' gaps 6 to 15% narrower.", "Si": {"valence": -0.55, "conduction": 0.86}}}, "binding_energy_eV": {"against a free H atom": {"with both in charge 0": {"HSE06": 3.43, "HISS": 3.48, "r²SCAN": 3.43}, "at the valence edge": {"HSE06": 3.43, "HISS": 3.41, "r²SCAN": 3.43}, "at mid-gap": {"HSE06": 3.43, "HISS": 3.48, "r²SCAN": 3.43}, "at the conduction edge": {"HSE06": 3.2, "HISS": 3.31, "r²SCAN": 3.32}}, "against interstitial H, as found at one place 6.5 Å into the Si": {"at the valence edge, where HSE06 gives that the charge +1": {"HSE06": 2.02, "r²SCAN": 2.14}, "at mid-gap, where HSE06 gives that the charge +1": {"HSE06": 2.59, "r²SCAN": 2.52}, "at the conduction edge, where HSE06 gives that the charge −1": {"HSE06": 2.23, "r²SCAN": 2.4}}}, "reaction_energy_at_mid-gap_eV": {"exchanging atoms with H₂ molecules": {"HSE06": -1.17, "HISS": -1.22, "r²SCAN": -1.1}}, "effect on the gap of Si": {"bare, it has a deep level in the gap; with the passivant, it is neutral across the gap": ["HSE06", "HISS", "r²SCAN"]}, "lowest_held_charges_as_the_Fermi_level_rises_through_that_gap": {"bare": {"HSE06": ["+1", "0", "−1"], "HISS": ["+1", "0", "−1"], "TASK": ["0", "−1"], "r²SCAN": ["0", "−1"]}, "passivated": {"HSE06": ["0"], "HISS": ["0"], "r²SCAN": ["0"]}}, "charge_transition_levels_eV": {"bare": {"+1/0": {"HSE06": 0.0, "HISS": 0.08, "TASK": -0.34, "r²SCAN": -0.2}, "0/−1": {"HSE06": 0.89, "HISS": 1.23, "TASK": 0.55, "r²SCAN": 0.65}}, "passivated": "No deep level was found."}, "agreement_of_the_functionals": {"spread_of_the_binding_energy_at_mid-gap": "0.05 eV, or 1% of HSE06's binding energy", "all_give_the_reaction_with_the_elements_one_sign": true, "all_give_one_effect_on_the_gap": true}, "bare_at_mid-gap_in_HSE06": [{"charge": "0", "net_spin_moment_mu_B": 1, "atoms": [{"atom": "Si12", "bonds_angstrom": {"Si11": 2.352, "Si21": 2.356, "Si10": 2.366}, "bond_angles_degrees": [108.8, 108.9, 118.7], "iao_charge": -0.1, "iao_charge_in_the_clean_stack": 0.01}], "largest_move_of_a_host_atom_angstrom": {"within 5 Å": 0.08, "beyond": 0.01}, "hirshfeld_spins": {"Si12": 0.59}, "hyperfine_couplings_MHz": [{"atom": "Si12", "isotope": "Si-29", "isotropic": -234.2, "principal_values": [-372.8, -165.9, -164.0]}, {"atom": "Si22", "isotope": "Si-29", "isotropic": -41.6, "principal_values": [-51.2, -37.5, -36.1]}, {"atom": "Si23", "isotope": "Si-29", "isotropic": -34.9, "principal_values": [-45.0, -30.4, -29.1]}, {"atom": "Si21", "isotope": "Si-29", "isotropic": 12.6, "principal_values": [11.7, 12.0, 14.0]}], "localised_orbitals": [{"eV": -0.2, "spin": "up", "filling": 1.0, "share_on_the_near_atoms": 0.58, "largest_shares": {"Si12": 0.29}}, {"eV": 1.23, "spin": "down", "filling": 0.0, "share_on_the_near_atoms": 0.75, "largest_shares": {"Si12": 0.42}}], "included_correction_for_periodic_images_eV": 0.0}], "passivated_in_HSE06": [{"charge": "0", "net_spin_moment_mu_B": 0, "atoms": [{"atom": "Si12", "bonds_angstrom": {"H120": 1.494, "Si11": 2.369, "Si21": 2.38, "Si10": 2.384}, "bond_angles_degrees": [106.6, 107.1, 107.2, 108.9, 110.0, 116.5], "iao_charge": 0.01, "iao_charge_in_the_clean_stack": 0.01}, {"atom": "H120", "bonds_angstrom": {"Si12": 1.494}, "iao_charge": -0.06, "iao_charge_in_the_clean_stack": -0.06}], "distances_across_the_defect_angstrom": {"Si12–H120": 1.49}, "largest_move_of_a_host_atom_angstrom": {"within 5 Å": 0.0, "beyond": 0.0}, "included_correction_for_periodic_images_eV": 0.0, "near_atoms_angstrom": {"H120": [-0.45, -0.02, -0.6], "Si12": [0.45, 0.02, 0.6], "Si21": [-0.96, -0.05, 2.51], "Si11": [1.76, -1.96, 0.62], "Si10": [1.64, 2.08, 0.67], "O119": [2.81, -1.94, -0.64], "O118": [2.56, 2.52, -0.64], "O112": [-2.87, 2.11, -0.84], "Si17": [-2.34, -2.0, 2.41], "Si16": [-2.37, 1.84, 2.55], "Si9": [0.24, 3.97, 0.85], "Si7": [0.5, -4.0, 0.69], "Si4": [-3.72, 1.9, 0.58], "O113": [-3.34, -2.4, -1.07], "Si22": [3.07, 1.9, 2.6], "O139": [-1.62, -0.42, -4.16], "Si23": [3.08, -1.98, 2.61], "Si32": [0.35, -0.07, 4.49], "O138": [-3.62, 0.71, -2.89]}}], "hydrogen's_vibrations_in_r²SCAN": {"charge": "0", "stretches_with_only_that_bond's_atoms_moving_per_cm": [{"bond": "Si12–H120", "length_angstrom": 1.495, "with_H": {"harmonic": 2146, "anharmonic_fundamental": 2075}, "with_D": {"harmonic": 1544, "anharmonic_fundamental": 1507}}], "harmonic_modes_of_its_H_with_all_other_atoms_held_per_cm": [583, 616, 2110], "their_zero_point_energy_eV": {"H": 0.205, "D": 0.145}}, "run_times": ["r²SCAN relaxation in our DFT code, 32 runs (290 to 291 atoms): 135 to 917 s each on 16 vCPUs (AMD EPYC, AMD EPYC 9755, Intel Xeon, Intel Xeon Platinum 8259CL).", "search of the defect's forms with the learned potential PET-MAD, 4 runs (289 to 291 atoms): 184 to 459 s each on 16 vCPUs (AMD EPYC, Intel Xeon).", "r²SCAN single point with a search for lower states in our DFT code, 4 runs (290 to 291 atoms): 184 to 372 s each on 32 vCPUs (AMD EPYC, Intel Xeon).", "r²SCAN rough single points on the proposed forms in our DFT code, 10 runs (289 to 291 atoms): 63 to 318 s each on 16 vCPUs (AMD EPYC, Intel Xeon, Intel Xeon 6975P-C).", "r²SCAN relaxation in our DFT code, 5 runs (289 to 290 atoms): 12 to 19 s each on one H100.", "r²SCAN single point with a search for lower states in our DFT code, 4 runs (289 to 290 atoms): 19 to 30 s each on one H100.", "HSE06 relaxation in our DFT code (290 atoms): 464 s on 32 vCPUs (AMD EPYC).", "HSE06 single point with a search for lower states in our DFT code (290 atoms): 86 s on one H200.", "HSE06 relaxation in our DFT code, 9 runs (289 to 291 atoms): 21 to 52 s each on one H100.", "HSE06 single point with a search for lower states in our DFT code, 7 runs (289 to 291 atoms): 63 to 87 s each on one H100.", "HISS single point with a search for lower states in our DFT code, 4 runs (289 to 290 atoms): 80 to 93 s each on one H100.", "HISS single point with a search for lower states in our DFT code (290 atoms): 100 s on one H200.", "TASK single point with a search for lower states in our DFT code, 3 runs (289 atoms): 20 to 33 s each on one H100.", "TASK single point with a search for lower states in our DFT code (290 atoms): 185 s on 32 vCPUs (AMD EPYC).", "relaxations with a learned potential, and not DFT, 7 runs (290 to 291 atoms): 4 to 15 s each on one shared H100.", "r²SCAN displacements of hydrogen in our DFT code (290 atoms): 1,305 s on 16 vCPUs (AMD EPYC 9755)."]}